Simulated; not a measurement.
{"formula": "Zn7Ga2", "space_group": "P-31m", "property": "relaxed structure and formation energy", "method": {"name": "r²SCAN", "program": "dft", "known_error": "On alloys and other crystals with few anions or none in our tests, it missed measured formation enthalpies by 0.05 eV per atom and volumes by 1.5% on average. Its competing phases and elements may have used any of our builds. Put on one zero, their energies agreed within 0.13 meV per atom in nine of ten, but about one magnetic run in fifty ended in another state."}, "notes": ["The hull is built from a list of measured and predicted phases of these elements, in the same method. Most of those were relaxed by a learned potential and then loosely by DFT, which in a few left the potential's cell as it was.", "The states at the Fermi level are averaged over about 0.1 eV.", "A label such as Zn1 counts that element's sites, in the structure's order.", "The formation energy is relative to hcp Zn and α-Ga.", "Our list of phases has no other structure of this formula, so none was compared."], "structure": {"cell": {"a": 4.952, "c": 6.391}, "sites": [["Zn", "1a", 0, 0, 0], ["Zn", "6k", 0.3292, 0, 0.3376], ["Ga", "2c", "1/3", "2/3", 0]], "relaxed_in": "r²SCAN", "before_relaxation": {"source": "a calculated one from the Alexandria database", "space_group": "P-31m", "cell": {"a": 4.846, "c": 7.016}, "sites": [["Zn", "1a", 0, 0, 0], ["Zn", "6k", 0.3301, 0, 0.3374], ["Ga", "2c", "1/3", "2/3", 0]]}}, "values": {"formation_energy_eV_per_atom": 0.057, "energy_above_hull_meV_per_atom": 57, "cohesive_energy_eV_per_atom": 1.72, "band_gap_eV": 0.0, "states_at_fermi_level_per_eV_per_atom": 0.26, "unenhanced_sommerfeld_coefficient_mJ_per_K2_per_mol_of_atoms": 0.62, "density_g_per_cm3": 7.31, "volume_Å3_per_atom": 15.08, "magnetic_order": "none", "dimensions_of_bonding": 3, "is_polar": false, "nearest_neighbours_Å": {"Zn–Zn": 2.64, "Zn–Ga": 2.72}, "neighbours": {"Zn1": "6 Zn at 2.70 Å and 6 Ga at 2.86 Å [cuboctahedron]", "Zn2": "10 Zn at 2.64 to 2.88 Å and 2 Ga at 2.72 Å [cuboctahedron]", "Ga": "9 Zn (6 at 2.72 and 3 at 2.86 Å) and 3 Ga at 2.86 Å [cuboctahedron]"}, "lowest_mixture_of_other_formulas": [{"formula": "Zn", "share_of_atoms": 0.778}, {"formula": "Ga", "share_of_atoms": 0.222}], "energy_above_that_mixture_meV_per_atom": 57}, "notes_on_the_results": {"notes": ["DFT reaches this structure both by itself and after a learned potential has taken the relaxation's first steps. No distortion of lower symmetry was looked for, except any that an order of spins or orbitals brings, so the crystal may be unstable against one.", "No lower state came from starting with parallel or opposed spins."]}, "run_times": {"relaxation_and_ground_state": ["The learned potential PET-MAD, first guess at the structure, which DFT may not use (9 atoms): 16 s on 4 vCPUs (AMD EPYC).", "r²SCAN single point, 10 runs (9 atoms): from 4 s (324 k-points, light settings) to 13 s (294 k-points, spin-polarised, light settings) on 4 vCPUs (AMD EPYC), summing to 93 s.", "r²SCAN single point, 4 runs (18 atoms, spin-polarised, light settings): from 6 s (147 k-points) to 14 s (162 k-points) on 16 vCPUs (AMD EPYC), summing to 40 s.", "r²SCAN relaxation, 3 runs (9 atoms): from 8 s to 15 s (both of those: 294 k-points, 10 steps) on 16 vCPUs (AMD EPYC), summing to 37 s.", "r²SCAN relaxation, 2 runs (9 atoms, 144 k-points): 10 s (2 steps) and 13 s (6 steps) on 4 vCPUs (AMD EPYC).", "r²SCAN single point with band energies (9 atoms, 384 k-points, bands at 185 k-points): 8 s on 16 vCPUs (AMD EPYC).", "Together these used 31 vCPU-minutes."]}}